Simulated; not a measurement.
{"formula": "Hf2Rh5GaB2", "space_group": "P4/mbm", "property": "optical response and colour of a metal", "method": {"name": "r²SCAN", "program": "dft", "known_error": "In our tests on 21 metals, its reflectance near 633 nm missed the measured one by 4 percentage points in the median, but by 19 to 28 in copper, TiN and AuAl₂, and in an earlier test by 38 in VN."}, "notes": ["The spectrum is that of independent particles, without local fields or spin–orbit coupling. The free electrons' damping isn't calculated, but taken as 0.1 eV. The transitions between bands are smeared by 0.1 eV, and their lifetimes, which would smooth peaks and dips, are left out.", "A reflectance is a flat surface's at normal incidence, and the colour is that of its mirror reflection in daylight. They and ε are means over polarisations. The film is free-standing and has that mean ε, and the sunlight is AM1.5G. The sphere is far smaller than the wavelength, and a value for a range is a mean over photon energy.", "The lowest plasmon is taken as the first energy at which ε₁ rises through zero with an ε₂ under 2, or under 5 if that zero is sharp. The strongest peak of energy loss can lie far higher. Over 8 eV ε₁ often grazes zero, so the plasmon can be many eV wide, and another zero could have counted. Its energy hasn't been tested against measurement."], "structure": {"cell": {"a": 9.102, "c": 3.215}, "sites": [["Hf", "4g", 0.1757, 0.6757, 0], ["Rh", "2c", 0, 0.5, 0.5], ["Rh", "8j", 0.0709, 0.2166, 0.5], ["Ga", "2a", 0, 0, 0], ["B", "4g", 0.3767, 0.8767, 0]], "relaxed_in": "r²SCAN", "starting_structure": "a calculated one from the Alexandria database"}, "values": {"unscreened_plasma_energy_of_free_electrons_eV": 4.02, "least_unscreened_plasma_energy_over_polarisations_eV": 2.04, "polarisation_of_plasmon_and_onset": "along c", "lowest_plasmon_eV": 14.62, "interband_onset_eV": null, "reflectance_percent": {"450 nm": 45, "550 nm": 49, "633 nm": 52, "650 nm": 52}, "permittivity_at_633_nm": {"ε1": 5.8, "ε2": 20}, "interband_ε2": {"0.5 eV": 28, "0.75 eV": 23, "1 eV": 21, "1.25 eV": 19, "1.5 eV": 22, "2 eV": 19, "3 eV": 15, "5 eV": 13}, "colour_CIELAB": {"L*": 75, "a*": 0, "b*": 4, "C*": 4}, "sunlight_absorbed_by_an_opaque_piece_percent": 47, "daylight_through_a_10_nm_film_percent": 24, "width_of_hyperbolic_range_eV": 0.0, "absorption_of_a_small_sphere_in_water_um2_per_um3": {"400 to 700 nm": 12, "700 to 1350 nm": 4.5}, "mean_interband_ε2_from_800_to_2500_nm": 22}, "ground_state": {"method": "r²SCAN", "program": "dft", "energy_above_hull_meV_per_atom": 19, "magnetic_order": "none"}, "notes_on_the_results": {"notes": ["The free electrons' plasma energy is 4.02 eV (2.0 across c and 6.3 along c). The plasmon is given for light polarised along c, where the crystal conducts best. That polarisation's ε₁ first rises through zero at 2.38 eV, but with an ε₂ of 13 that is too damped to count as a plasmon. The lowest zero that is sharp, or has little loss, is the plasmon at 14.62 eV.", "For light polarised along c, the ε₂ of the transitions between bands is already over 1 at 0.3 eV, the lowest energy that is looked at, so no onset is given. A clear window, in which it stays under 1 just above the plasmon, is looked for only where the plasmon lies under 5 eV.", "At 633 nm, by axis, ε is 10 + 21i across c and −3.4 + 17i along c. Depending on the polarisation, it reflects 50% across c and 55% along c, a contrast of 6 points by the unrounded values.", "The absorption of a small sphere of it in water has no strong, clear peak between 0.5 and 5 eV, but rises to 35 μm² per μm³ by 5 eV. The sphere's plasmon needs ε₁ near −3.5 and a small ε₂.", "From 0.36 eV to 2.37 eV, ε₁ is negative for one polarisation and positive for another, and that is the widest of several such stretches. But to count as hyperbolic it has to be larger in size than ε₂ in both, and no such range is 0.05 eV wide. Within that stretch it comes nearest at 1.00 eV, where ε is 17 + 21i across c and −20 + 25i along c."]}, "run_times": {"this_property": ["r²SCAN single point with independent-particle optics (20 atoms, 224 k-points, 112-point k-mesh for the optics, 316 bands, k·p interpolation between the k-points): 7.6 min on 4 vCPUs (Intel Xeon)."]}}